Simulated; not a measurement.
{"formula": "TlFeVSe3", "space_group": "P2_1/m", "property": "electric field gradients and quadrupole couplings", "method": {"name": "r²SCAN", "program": "dft", "known_error": "In our tests on 74 crystals, none a known magnet or with a U, 83 quadrupole couplings lay typically 10% from the measured ones, but small ones can be far off, and in four salts with nearly degenerate d orbitals Fe's Mössbauer splittings were mostly 1.6 to 3 times too large."}, "notes": ["The gradients are for atoms at rest. Vzz is the tensor's principal value of largest size. A coupling is the size of eQVzz/h, for the isotope's tabulated quadrupole moment Q (Stone, IAEA, INDC(NDS)-0833, 2021). A site's number counts its element's sites in the structure's order.", "Spin–orbit coupling is left out, which can move the gradients at and beside Tl. In our tests it moved some heavy elements' by next to nothing, and Bi's in Bi₂Se₃ by over half.", "We haven't compared a gradient at Tl with measurement, so the known error doesn't cover it.", "The gradients are those of the magnetic state, whose order, uneven filling of the orbitals or slight distortion can give a site a gradient or an asymmetry that the structure's symmetry forbids. Where it makes a site's atoms differ, the largest is given. An NQR line leaves out the hyperfine field of that order, which would split it.", "The remaining notes are on the crystal's structure and ground state.", "r²SCAN's large moments can open a gap in a chalcogenide or pnictide of Fe, Co or Ni that is really a metal, as FeSe is, though a real gap may also be over twice as wide.", "r²SCAN can choose the wrong magnetic order, or give one to a crystal that really has none."], "caution": "The crystal's structure or ground state is in some doubt; see the notes after the results.", "values": {"sites": {"Tl": {"Vzz_1e21_V_per_m2": 15.5, "asymmetry": 0.4}, "Fe": {"Vzz_1e21_V_per_m2": -8.36, "asymmetry": 0.37}, "V": {"Vzz_1e21_V_per_m2": 3.18, "asymmetry": 0.42, "Vzz_axis": "towards a neighbouring Se", "isotope": "51V", "quadrupole_coupling_size_MHz": 4.0, "highest_NQR_line_MHz": 0.842}, "Se1": {"Vzz_1e21_V_per_m2": 4.7, "asymmetry": 0.15}, "Se2": {"Vzz_1e21_V_per_m2": 3.3, "asymmetry": 0.13}, "Se3": {"Vzz_1e21_V_per_m2": -1.34, "asymmetry": 0.2}}}, "structure": {"cell": {"a": 8.247, "b": 3.789, "c": 9.855, "beta": 113.6}, "sites": [["Tl", "2e", 0.0184, 0.25, 0.2431], ["Fe", "2e", 0.4627, 0.25, 0.8741], ["V", "2e", 0.5399, 0.25, 0.3378], ["Se", "2e", 0.2365, 0.25, 0.6377], ["Se", "2e", 0.3299, 0.25, 0.0568], ["Se", "2e", 0.657, 0.25, 0.6254]], "relaxed_in": "r²SCAN", "starting_structure": "a calculated one from the Alexandria database"}, "ground_state": {"method": "r²SCAN", "program": "dft", "energy_above_hull_meV_per_atom": 0, "magnetic_order": "antiferromagnetic"}, "notes_on_the_results": {"notes": ["By Löwdin's projections, V's d orbitals hold 3.76 electrons, and dxy + dx²−y² − (dxz + dyz)/2 − dz² is +0.17, with z along the axis of Vzz. These counts move charge from anions to cations, so they compare only between sites with like neighbours, and to about 0.03 electron. A positive imbalance makes Vzz more positive, but uneven p orbitals, which aren't counted, often outweigh it.", "The remaining notes are on the crystal's structure and ground state.", "The ground state's band edges weren't searched for again with spin–orbit coupling, so its gap with that may be too wide."]}, "run_times": {"this_property": ["r²SCAN single point with electric field gradients (24 atoms, 72 k-points, spin-polarised): 2.4 min on 16 vCPUs (Intel Xeon).", "r²SCAN single point (24 atoms, 72 k-points, spin-polarised): 2.8 min on 16 vCPUs (Intel Xeon).", "Together these used 83 vCPU-minutes."]}}